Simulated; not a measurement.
{"formula": "Ca2Pd2In", "space_group": "C2/c", "property": "shifts of the vibrations at Γ with pressure", "method": {"name": "harmonic modes at Γ, from force constants by perturbation theory in r²SCAN, in cells with 2% less and more volume, with the shape and atoms relaxed", "program": "The DFT code, with our own scripts for the modes and their slopes", "known_error": "In our only test on a metal, Sb, the slope was nearly twice the measured one, while in 14 insulators without moments, half of 62 measured slopes, all under 10 cm⁻¹ per GPa, were met within 0.4."}, "notes": ["A Grüneisen parameter is −d ln ν/d ln V, and a slope is that times the frequency over the bulk modulus, both at zero pressure and 0 K.", "In our tests, two codes' Grüneisen parameters differed by up to 0.15 for lines above 170 cm⁻¹, and mostly by up to 0.4 for those from 90 to 150, and none under 90 was compared. For a line near 90 cm⁻¹ that pressure softens fast, they were −5.9 and −4.4.", "In our tests on 20 non-magnetic metals in r²SCAN, 1.5 times the k-points along each axis changed the highest line's Grüneisen parameter by 3% or less in 18, and by 10 and 14% in the other two.", "The cell's angles change too, so the axes' changes needn't add up to the volume's.", "The k-points can move a metal's low modes far: in our tests a denser mesh raised one by half in one metal, and made a large imaginary one real in another."], "caution": "Some of these results are doubtful; see the notes after them.", "structure": {"cell": {"a": 10.15, "b": 5.73, "c": 8.159, "beta": 104.76}, "sites": [["Ca", "8f", 0.1489, 0.1472, 0.1494], ["Pd", "8f", 0.1337, 0.362, 0.5028], ["In", "4e", 0, 0.652, 0.25]], "relaxed_in": "r²SCAN", "starting_structure": "a calculated one from the Materials Project"}, "values": {"highest_mode_slope_cm-1_per_GPa": 5.7, "highest_mode_gruneisen_parameter": 1.81, "least_gruneisen_parameter_of_modes_from_50_cm-1": 0.7, "modes": [{"frequency_cm-1": 71, "symmetry": "Bu", "allowed_in": "infrared", "gruneisen_parameter": 0.9, "slope_cm-1_per_GPa": 1.0, "kinetic_energy_and_motion": "Pd 89%"}, {"frequency_cm-1": 72, "symmetry": "Bg", "allowed_in": "Raman", "gruneisen_parameter": 0.7, "slope_cm-1_per_GPa": 0.8, "kinetic_energy_and_motion": "In 64%, Pd 29%"}, {"frequency_cm-1": 75, "symmetry": "Au", "allowed_in": "infrared", "gruneisen_parameter": 0.7, "slope_cm-1_per_GPa": 0.8, "kinetic_energy_and_motion": "Pd 88%"}, {"frequency_cm-1": 82, "symmetry": "Ag", "allowed_in": "Raman", "gruneisen_parameter": 1.4, "slope_cm-1_per_GPa": 1.8, "kinetic_energy_and_motion": "In 70%, Pd 18%"}, {"frequency_cm-1": 96, "symmetry": "Au", "allowed_in": "infrared", "gruneisen_parameter": 0.8, "slope_cm-1_per_GPa": 1.3, "kinetic_energy_and_motion": "Pd 75%, In 20%"}, {"frequency_cm-1": 97, "symmetry": "Bg", "allowed_in": "Raman", "gruneisen_parameter": 1.0, "slope_cm-1_per_GPa": 1.5, "kinetic_energy_and_motion": "Pd 99%"}, {"frequency_cm-1": 97, "symmetry": "Ag", "allowed_in": "Raman", "gruneisen_parameter": 0.9, "slope_cm-1_per_GPa": 1.3, "kinetic_energy_and_motion": "Pd 98%"}, {"frequency_cm-1": 104, "symmetry": "Bg", "allowed_in": "Raman", "gruneisen_parameter": 1.4, "slope_cm-1_per_GPa": 2.4, "kinetic_energy_and_motion": "In 45%, Pd 40%, Ca 15%"}, {"frequency_cm-1": 113, "symmetry": "Bu", "allowed_in": "infrared", "gruneisen_parameter": 1.5, "slope_cm-1_per_GPa": 2.8, "kinetic_energy_and_motion": "Pd 42%, Ca 40%, In 18%"}, {"frequency_cm-1": 124, "symmetry": "Ag", "allowed_in": "Raman", "gruneisen_parameter": 1.5, "slope_cm-1_per_GPa": 2.9, "kinetic_energy_and_motion": "Pd 70%, Ca 24%"}, {"frequency_cm-1": 126, "symmetry": "Au", "allowed_in": "infrared", "gruneisen_parameter": 1.9, "slope_cm-1_per_GPa": 3.8, "kinetic_energy_and_motion": "Ca 44%, Pd 35%, In 21%"}, {"frequency_cm-1": 128, "symmetry": "Bu", "allowed_in": "infrared", "gruneisen_parameter": 1.9, "slope_cm-1_per_GPa": 3.9, "kinetic_energy_and_motion": "Ca 58%, Pd 25%, In 16%"}, {"frequency_cm-1": 134, "symmetry": "Bg", "allowed_in": "Raman", "gruneisen_parameter": 1.3, "slope_cm-1_per_GPa": 2.9, "kinetic_energy_and_motion": "Pd 47%, Ca 41%"}, {"frequency_cm-1": 138, "symmetry": "Ag", "allowed_in": "Raman", "gruneisen_parameter": 1.9, "slope_cm-1_per_GPa": 4.2, "kinetic_energy_and_motion": "Pd 55%, Ca 39%"}, {"frequency_cm-1": 139, "symmetry": "Au", "allowed_in": "infrared", "gruneisen_parameter": 1.6, "slope_cm-1_per_GPa": 3.6, "kinetic_energy_and_motion": "Ca 61%, Pd 35%"}, {"frequency_cm-1": 143, "symmetry": "Bu", "allowed_in": "infrared", "gruneisen_parameter": 1.9, "slope_cm-1_per_GPa": 4.3, "kinetic_energy_and_motion": "Ca 64%, In 34%"}, {"frequency_cm-1": 147, "symmetry": "Au", "allowed_in": "infrared", "gruneisen_parameter": 2.2, "slope_cm-1_per_GPa": 5.0, "kinetic_energy_and_motion": "Ca 71%, In 17%"}, {"frequency_cm-1": 152, "symmetry": "Bg", "allowed_in": "Raman", "gruneisen_parameter": 1.6, "slope_cm-1_per_GPa": 4.0, "kinetic_energy_and_motion": "Ca 46%, In 29%, Pd 25%"}, {"frequency_cm-1": 162, "symmetry": "Ag", "allowed_in": "Raman", "gruneisen_parameter": 1.3, "slope_cm-1_per_GPa": 3.4, "kinetic_energy_and_motion": "Ca 93%"}, {"frequency_cm-1": 165, "symmetry": "Bg", "allowed_in": "Raman", "gruneisen_parameter": 1.9, "slope_cm-1_per_GPa": 4.9, "kinetic_energy_and_motion": "Ca 78%, Pd 19%"}, {"frequency_cm-1": 170, "symmetry": "Au", "allowed_in": "infrared", "gruneisen_parameter": 1.81, "slope_cm-1_per_GPa": 4.9, "kinetic_energy_and_motion": "Ca 95%"}, {"frequency_cm-1": 174, "symmetry": "Ag", "allowed_in": "Raman", "gruneisen_parameter": 1.98, "slope_cm-1_per_GPa": 5.5, "kinetic_energy_and_motion": "Ca 55%, Pd 32%"}, {"frequency_cm-1": 177, "symmetry": "Bu", "allowed_in": "infrared", "gruneisen_parameter": 1.51, "slope_cm-1_per_GPa": 4.2, "kinetic_energy_and_motion": "Ca 41%, In 39%, Pd 19%"}, {"frequency_cm-1": 181, "symmetry": "Bg", "allowed_in": "Raman", "gruneisen_parameter": 1.83, "slope_cm-1_per_GPa": 5.2, "kinetic_energy_and_motion": "Ca 75%, In 20%"}, {"frequency_cm-1": 183, "symmetry": "Bu", "allowed_in": "infrared", "gruneisen_parameter": 2.04, "slope_cm-1_per_GPa": 5.9, "kinetic_energy_and_motion": "Ca 55%, In 28%, Pd 16%"}, {"frequency_cm-1": 183, "symmetry": "Ag", "allowed_in": "Raman", "gruneisen_parameter": 1.9, "slope_cm-1_per_GPa": 5.5, "kinetic_energy_and_motion": "Ca 75%, Pd 25%"}, {"frequency_cm-1": 199, "symmetry": "Bg", "allowed_in": "Raman", "gruneisen_parameter": 1.81, "slope_cm-1_per_GPa": 5.7, "kinetic_energy_and_motion": "Ca 38%, Pd 34%, In 28%"}], "bulk_modulus_GPa": 63, "percent_change_of_axes_for_1_percent_of_volume": {"a": 0.31, "b": 0.4, "c": 0.26}}, "ground_state": {"method": "r²SCAN", "program": "dft", "energy_above_hull_meV_per_atom": 0, "magnetic_order": "none"}, "notes_on_the_results": {"notes": ["If it's really a metal, free electrons largely hide the infrared lines.", "A separate calculation of its harmonic spectrum, by frozen waves, found no imaginary mode at its own wavevectors."]}, "run_times": {"this_property": ["r²SCAN relaxation in a fixed cell, 7 runs (10 atoms, 405 k-points): from 29 s to 54 s (both of those: 3 steps) on 16 vCPUs (Intel Xeon), summing to 4.4 min.", "r²SCAN DFPT Γ-point phonons with their ground state, 3 runs (10 atoms, 405 k-points): 20 to 57 min each on 16 vCPUs, summing to 96 min.", "Together these used 27 vCPU-hours."]}}